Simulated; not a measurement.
{"formula": "RuO2", "space_group": "P4_2/mnm", "property": "relaxed structure and ground state", "method": {"name": "r²SCAN", "program": "dft", "in_general": "The crystal is relaxed with density functional theory in a plane-wave PAW code, using r²SCAN, a meta-GGA functional, with spin. DFT starts from a learned potential's guess (PET-MAD or PET-OMat) where that lies near the starting structure, and from the starting structure too where the guess goes far. A few collinear magnetic orders are tried wherever a moment survives, and the relaxation keeps the starting symmetry unless such an order lowers it. All this is at 0 K, for perfectly ordered crystals, without zero-point energy, spin–orbit coupling, a Hubbard U or long-range dispersion forces.", "caveats": ["The ground state's runs didn't search the filling of the open d or f shell, so a state of lower energy, perhaps with a gap, may have been missed."]}, "structure": {"cell": {"a": 4.497, "c": 3.11}, "sites": [["Ru", "2a", 0, 0, 0], ["O", "4f", 0.3045, 0.3045, 0]], "relaxed_in": "r²SCAN", "starting_structure": "a measured one from the Crystallography Open Database", "before_relaxation": {"space_group": "P4_2/mnm", "cell": {"a": 4.492, "c": 3.107}, "sites": [["Ru", "2a", 0, 0, 0], ["O", "4f", 0.3058, 0.3058, 0]]}}, "values": {"volume_Å3_per_atom": 10.48, "density_g_per_cm3": 7.03, "formation_energy_eV_per_atom": -1.193, "cohesive_energy_eV_per_atom": 5.19, "band_gap_eV": 0.0, "magnetic_order": "antiferromagnetic", "net_spin_moment_μB_per_formula_unit": 0.0, "largest_atomic_spin_moment_μB": 0.75}, "measured": ["Measured at an unlisted temperature: a = 4.492 Å and c = 3.107 Å (Baur and Khan, Acta Crystallographica B, 1971; COD 9007541). The relaxed volume is 0.3% larger. In the measured cell, the relaxed fractional coordinates put every atom within 0.01 Å of its measured place."], "notes_on_the_results": {"notes": ["Relaxed RuO₂: space group P4_2/mnm, 6 atoms in the primitive cell, 10.48 Å³ per atom, 7.03 g/cm³", "Neighbours: Ru has 6 O (2 at 1.94 and 4 at 1.99 Å) [RuO₆ octahedron, angles 77 to 103°]. O has 3 Ru (1 at 1.94 and 2 at 1.99 Å). The shortest Ru–Ru distance is 3.11 Å.", "Formation energy: −1.193 eV per atom, from hcp Ru (space group P6_3/mmc) and O₂ molecules.", "Cohesive energy: 5.19 eV per atom, from free atoms. The elements' own are Ru 6.30, O 2.84. The calculated values leave out spin–orbit coupling.", "Magnetism: antiferromagnetic, with no net moment. Spins are parallel out to 3.11 Å, and opposed in all of the Ru–Ru pairs at 3.54 Å and in none at 4.50 Å. The spins form alternating (100) layers, 2.2 Å apart. The moments within atomic spheres, whose radii are about 0.4 of each atom's shortest bond and so grow with it, are Ru ±0.75 μB.", "This is the lowest state found from nine collinear starts. On the structure relaxed from parallel spins, rougher runs with fewer k-points give the states these energies in meV per Ru, by the share of Ru–Ru pairs that are opposed: this order (none at 3.11 Å, all at 3.53 Å and none at 4.48 Å), −31; all at 3.11 Å, half at 3.53 Å and half at 4.48 Å (0.5 μB on Ru), −7.0; all at 3.11 Å, half at 3.53 Å and none at 4.48 Å (0.5 μB on Ru), −5.1; all at 3.11 Å, half at 3.53 Å and all at 4.48 Å (0.5 μB on Ru), −3.8; no moments, 0. With each relaxed and with the full k-points, this state lies 31 meV per Ru below the state without moments. The list leaves out further states, from +2.9 up.", "Band gap (r²SCAN): none, so it is a metal. The density of states at the Fermi level, averaged over about 0.1 eV, is 0.38 per eV per atom."]}, "run_times": {"this_calculation": ["r²SCAN single point, 14 runs: from 3 s (6 atoms, 300 k-points, light settings) to 2.2 min (12 atoms, 160 k-points, spin-polarised, light settings) on 4 vCPUs, summing to 6.2 min.", "r²SCAN relaxation, 2 runs (6 atoms, 588 k-points, 6 steps): 14 to 18 s each on 4 vCPUs.", "r²SCAN relaxation, 2 runs (6 atoms, 5 steps): 11 s (1,408 k-points) and 23 s (588 k-points, spin-polarised) on 16 vCPUs.", "r²SCAN single point with band energies (6 atoms, 1,408 k-points, bands at 527 k-points, spin-polarised): 24 s on 16 vCPUs (AMD EPYC).", "Together these used 42 vCPU-minutes."]}}